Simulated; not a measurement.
{"step": "CH3CH2I* → CH3CHI* + H*", "covered_by": "(CH3)3CN*, 5 in the cell, or 2.9 a nm²", "face": "Mo(110)", "about": "Part of a network of reactions for the thermal atomic layer deposition of Mo on itself. The slab was cut from the crystal at rev-vdW-DF2's lattice (a = 3.149 Å), and is 6.7 Å thick, with its lowest 50% of atoms held. In rev-vdW-DF2's tests of this slab with Cl, CO and an adatom, a finer k-mesh than the energies' moved an energy of adsorption by up to 0.03 eV (1.5%), a wider cell (where the site was the same) by 0.02 eV (0.8%), and more held layers by 0.02 eV (0.9%), where the percentages are of those energies' mean size. ", "method": "Plane-wave PAW DFT in our DFT code. rev-vdW-DF2 made the structures and vibrations, from starts that learned potentials proposed, and r²SCAN+rVV10, optB88-vdW and RPBE are single points on those structures. optB88-vdW is close kin to rev-vdW-DF2, so their agreement shows little. RPBE has no dispersion, so it binds large fragments too weakly, to the slab and to each other. A star marks what is adsorbed. Energies are electronic, with no zero-point energy unless they say so. PET-MAD ran with D3 dispersion. The slab is Mo100, with its lowest 50 atoms held, in a cell of 1.75 nm² by 25 Å, with a dipole correction. Its k-mesh is 2×2 shifted for structures and 3×3 for energies, which are extrapolated from a Gaussian smearing of 0.2 eV. Each energy had a search for lower electronic states. rev-vdW-DF2's also tested for a magnet, and the other methods have spin only where it found one. In a bond or a structure the slab's atoms are marked (s) and the layer's (l), and z is from the slab's highest atom under the layer alone. Atoms count as bonded within 1.22 times the sum of their covalent radii plus 0.1 Å, and hollows of different stacking aren't told apart. Wavenumbers are with the slab held still, so by the reduced mass the stretch of a bond to one of its atoms is too low, by up to about half where that atom is much the lighter. The layer is held still too, so the stretch of a heavy atom's bond to one of its light atoms can be several times too low. The layer's copies are spectators, and whatever the equation names is added to them. Every structure has that same count, which stay whole on the slab but are arranged anew, and its energy is taken against the layer alone, as its own search arranged it, which needn't be the lowest way. What is added can squeeze the spectators into the rest of a small cell, which can cost more than on a wide face at this coverage. Only a metal atom that is added, bare or in a complex, may bond to spectators, and not if one of its ligands is their like. Any other bond to one counts as another species, and so as another step. Whether such a layer would form, or last at a process's temperature, isn't tested here. Each reactant and product is at its lowest found, in a cell of its own with the whole layer.", "the_layer_alone_in_rev-vdW-DF2": {"copies_by_their_bonds": {"N to 3 Mo": 5}}, "search": "The learned potential PET-MAD began 36 scans and 80 guesses with the bonds half made, and refined the lowest.", "known_errors": ["Against 15 barriers of small molecules on Ru, Rh, Ir and NiAl, derived from measurements (three are those of functionals that match molecular beams, one of them RPBE), the mean absolute error was 0.41 eV (46% of the mean size) in rev-vdW-DF2, 0.50 (55%) in r²SCAN+rVV10, 0.35 (39%) in optB88-vdW and 0.16 (18%) in RPBE. On average rev-vdW-DF2 put the 7 from the gas 0.56 eV (77%) too low, the 5 splittings on the surface 0.29 eV (31%) too low and the 3 recombinations 0.28 eV (22%) too high. In rev-vdW-DF2, 29 differences between them of over 0.2 eV (0.87 on average) were 58% off, and 86% had the right sign. So rev-vdW-DF2 missed our pass mark (0.2 eV and 25%, with differences under 50% off and 85% right in sign). RPBE met it. Trends between faces are barely tested. No measured case had a halogen, a precursor or a large ligand, or was on Mo or a silicide.", "That check is of clean faces. Among spectators only two values were checked, water's binding among O on Ru and CO's barrier to burning among O on Rh (with 0.44 of a layer, against the measured 0.5), and the mean absolute error was 0.18 eV (20% of the mean size) in rev-vdW-DF2, 0.33 (37%) in r²SCAN+rVV10, 0.18 (21%) in optB88-vdW and 0.27 (30%) in RPBE. These are too few for a pass.", "A lower arrangement may exist. A fragment that is no step's reactant has seldom had such a start.", "Of 161 random states and tops on covered faces, a search twice as long from another seed found one lower by over 0.1 eV for 29 (18%), by 1.12 eV at most, and only a higher one for 25. It found one for 1 of the 2 that had none.", "In 14 random cases with no spin in the narrower cells, VASP's r²SCAN+rVV10 gave the saddles' heights over their two ends within 0.008 eV of this program's on average (1.0% of their mean size), and 0.04 eV at worst."], "outcome": "Its barrier is unknown, which doesn't show that the step is slow. The search with the potential found no path from these reactants to these products. That may mean that the layer leaves it no room or reacts with it, or only that the search failed.", "reaction_energy_eV": {"covered": {"rev-vdW-DF2": 1.43, "r²SCAN+rVV10": 1.42, "optB88-vdW": 1.45, "RPBE": 1.46, "range": "0.04 eV, 3% of their mean size (0.03 eV without RPBE)", "signs": "agree"}}, "run_times": ["a search for a fragment's layers with the learned potential PET-MAD (226 atoms): 4,236 s on 16 vCPUs (AMD EPYC).", "anneals by molecular dynamics, and relaxations with a learned potential, and not DFT (170 atoms): 142 s on one shared H100.", "relaxations with a learned potential, and not DFT (170 atoms): 2 s on one shared H100.", "rev-vdW-DF2 relaxation of a slab in our DFT code, 4 runs (170 atoms): 277 to 563 s each on 16 vCPUs (AMD EPYC).", "a run of our DFT code that needed more memory (170 atoms): 297 s on 16 vCPUs (AMD EPYC).", "rev-vdW-DF2 single point on a slab in our DFT code, with a search for lower electronic states (170 atoms): 303 s on 32 vCPUs (AMD EPYC).", "a search for a fragment's poses with the learned potential PET-MAD (108 atoms): 541 s on 16 vCPUs (AMD EPYC).", "a search for a step's saddles with the learned potential PET-MAD, 2 runs (108 to 178 atoms): 2,550 to 5,302 s each on 16 vCPUs (Intel Xeon).", "a search for a fragment's poses among spectators with the learned potential PET-MAD (178 atoms): 696 s on 16 vCPUs (AMD EPYC)."]}